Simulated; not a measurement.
{"formula": "Bi2S3", "space_group": "R-3m", "property": "electric field gradients and quadrupole couplings", "method": {"name": "r²SCAN+rVV10", "program": "dft", "known_error": "In our tests on 74 crystals, 83 quadrupole couplings of various elements lay typically 10% from the measured ones, and within 25% four times in five, though small ones can be far off."}, "notes": ["The gradients are for atoms at rest. Vzz is the tensor's principal value of largest size. A coupling is the size of eQVzz/h, for the isotope's tabulated quadrupole moment Q (Stone, IAEA, INDC(NDS)-0833, 2021, and for Bi arXiv:2503.19488). A site's number counts its element's sites in the structure's order. The gradients are calculated with harder PAW data than usual, which can change the gradients at elements other than Bi by about a tenth.", "Spin–orbit coupling is left out, which can move the gradients at and beside Bi. In our tests it moved some heavy elements' by next to nothing, and Bi's in Bi₂Se₃ by over half.", "The remaining notes are on the crystal's structure and ground state.", "The ground state's two gaps alone don't show whether spin–orbit coupling has inverted the bands.", "Without spin–orbit coupling, the gap in r²SCAN+rVV10 of a compound of Pb, Bi or Po can be far wider than the real one, as it is in PbTe and Bi₂Te₃.", "With spin–orbit coupling a gap in r²SCAN+rVV10 is usually too narrow, unless the bands are inverted, so it needn't be nearer the real one than the gap without."], "values": {"sites": {"Bi": {"Vzz_1e21_V_per_m2": 3.05, "asymmetry": 0.0, "Vzz_axis": "along c", "isotope": "209Bi", "quadrupole_coupling_size_MHz": 31.1, "highest_NQR_line_MHz": 5.19}, "S1": {"Vzz_1e21_V_per_m2": 3.23, "asymmetry": 0.0, "isotope": "33S", "quadrupole_coupling_size_MHz": 5.42, "highest_NQR_line_MHz": 2.71}, "S2": {"Vzz_1e21_V_per_m2": -3.04, "asymmetry": 0.0, "isotope": "33S", "quadrupole_coupling_size_MHz": 5.1, "highest_NQR_line_MHz": 2.55}}}, "structure": {"cell": {"a": 4.017, "c": 28.092}, "sites": [["Bi", "6c", 0, 0, 0.3997], ["S", "3a", 0, 0, 0], ["S", "6c", 0, 0, 0.216]], "relaxed_in": "r²SCAN+rVV10", "starting_structure": "a guess, made by putting other elements into another crystal's structure, and relaxing or resizing it with learned potentials"}, "ground_state": {"method": "r²SCAN+rVV10", "program": "dft", "energy_above_hull_meV_per_atom": 33, "magnetic_order": "none"}, "notes_on_the_results": {"notes": ["By Löwdin's projections, Bi's p orbital along the axis of Vzz holds 0.73 electrons, and the two across it 0.74 each on average. These counts move charge from anions to cations, so they compare only between sites with like neighbours, and to about 0.03 electron. In our tests an imbalance of under 0.2 electron followed the gradient poorly.", "The remaining notes are on the crystal's structure and ground state.", "The crystal lies 33 meV per atom above another structure of this formula, a measured one (COD 9003474) in space group Pnma."]}, "run_times": {"this_property": ["r²SCAN+rVV10 single point with electric field gradients (5 atoms, 392 k-points, 800 eV cutoff): 16 s on 4 vCPUs (AMD EPYC).", "r²SCAN+rVV10 single point (5 atoms, 392 k-points): 9 s on 4 vCPUs (AMD EPYC).", "Together these used 1.7 vCPU-minutes."]}}